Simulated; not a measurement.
{"formula": "InPuSn2Cl8", "space_group": "P-1", "property": "orbital make-up of the electronic states", "method": {"name": "r²SCAN+U (U = 1 eV on Pu), with Löwdin's projections of the states", "program": "dft", "known_error": "We haven't tested it with a U on an f shell, and without a U another choice of orbitals often changes a share by 10 to 60% of itself, and typically moves a centre by 0.1 eV, or by 0.3 for an early metal's d and 0.7 for a metal's p."}, "notes": ["The DFT code projects the states on free atoms' orbitals, made orthogonal by Löwdin's method, and our own script averages over energy, so counts and shares are approximate.", "A shell's centre is the mean energy of the middle 80% of its filled states, over all its element's atoms, and its marks are the means around their 10% and 90% points. Its count includes its share of the bonds, so a formally empty shell has one too.", "Energies are from the valence-band top, and states are counted down to −12 eV, or −17 for In 5s, In 5p, Pu 6d, Sn 5s, Sn 5p and Cl 3p. A shell may have gaps between its marks, so its centre is a mean and needn't be a level. Weight in a distant band can pull a mark far out, and the centre too.", "The U lowers the filled states of the shell that it acts on and raises the empty ones, so these figures depend on its size.", "In reality the 5f states of Pu are much changed by spin–orbit coupling and by correlation, which are left out, so their figures are only a rough guide.", "The shares of the highest filled and the lowest empty state are means over any states that are degenerate with them. Those within 0.3 eV can differ, since a flatter band nearby can outweigh that state.", "The rest of the states lies in shells that aren't named, such as most elements' outer s, or in no orbital, as between the atoms. Most metals' empty p shells aren't projected on, so their neighbours' counts and shares take in part of that weight.", "The d shell of Pu is wide enough to take in part of the neighbours' states, so its weight in the filled states can be too high.", "These states are calculated without spin–orbit coupling, which would split In 5p and Sn 5p.", "The remaining notes are on the crystal's structure and ground state.", "r²SCAN+U can choose the wrong magnetic order, or give one to a crystal that really has none."], "caution": "The crystal's structure or ground state is in some doubt; see the notes after the results.", "structure": {"cell": {"a": 6.196, "b": 6.773, "c": 9.24, "alpha": 85.88, "beta": 87.06, "gamma": 89.41}, "sites": [["In", "1a", 0, 0, 0], ["Pu", "1b", 0, 0, 0.5], ["Sn", "2i", 0.5147, 0.4988, 0.2462], ["Cl", "2i", 0.2196, 0.8248, 0.2812], ["Cl", "2i", 0.2631, 0.8688, 0.7161], ["Cl", "2i", 0.2568, 0.3375, 0.4612], ["Cl", "2i", 0.267, 0.3675, 0.068]], "relaxed_in": "r²SCAN+U (U = 1 eV on Pu)", "starting_structure": "a calculated one from the Alexandria database"}, "values": {"filled_shells": {"In 5s": {"electrons_per_atom": 1.9, "centre_eV": -2.02, "lower_mark_eV": -4.5, "upper_mark_eV": -0.3}, "In 5p": {"electrons_per_atom": 0.7, "centre_eV": null, "lower_mark_eV": null, "upper_mark_eV": -2.0}, "Pu 6d": {"electrons_per_atom": 1.7, "centre_eV": null, "lower_mark_eV": null, "upper_mark_eV": -2.2}, "Pu 5f": {"electrons_per_atom": 5.2, "centre_eV": -0.8, "lower_mark_eV": -2.4, "upper_mark_eV": -0.2}, "Sn 5s": {"electrons_per_atom": 1.9, "centre_eV": -4.91, "lower_mark_eV": -7.9, "upper_mark_eV": -0.9}, "Sn 5p": {"electrons_per_atom": 1.3, "centre_eV": null, "lower_mark_eV": null, "upper_mark_eV": -1.3}, "Cl 3p": {"electrons_per_atom": 5.4, "centre_eV": -2.87, "lower_mark_eV": -4.4, "upper_mark_eV": -1.7}}, "shares_within_0.3_eV_of_the_valence_band_top_percent": {"Pu 5f": 71, "Cl 3p": 13, "In 5s": 10, "Sn 5s": 2, "Sn 5p": 2, "the rest": 1}, "shares_within_0.3_eV_of_the_conduction_band_bottom_percent": {"Pu 5f": 91, "Cl 3p": 5, "Sn 5p": 1, "the rest": 2}, "shares_of_the_highest_filled_state_percent": {"Cl 3p": 39, "In 5s": 29, "Pu 5f": 21, "Sn 5s": 7, "Sn 5p": 4, "the rest": 1}, "shares_of_the_lowest_empty_state_percent": {"Pu 5f": 92, "Cl 3p": 4, "Sn 5p": 3, "the rest": 2}, "other_spins_edge_below_the_valence_band_top_eV": 0.25, "other_spins_edge_above_the_conduction_band_bottom_eV": 1.34, "top_and_bottom_have_opposite_spins": false}, "ground_state": {"method": "r²SCAN+U", "program": "dft", "energy_above_hull_meV_per_atom": 57, "magnetic_order": "ferromagnetic", "kind_of_order_is_decided_in_this_method": false}, "notes_on_the_results": {"notes": ["Part of In 5p lies far down, among the s bands, which pull its lower mark down to −15.1 eV, and can pull its centre too, which comes out at −5.26 eV, so neither is given as a value.", "Part of Pu 6d lies far down, among the s bands, which pull its lower mark down to −15.2 eV, and can pull its centre too, which comes out at −6.04 eV, so neither is given as a value.", "Part of Sn 5p lies far down, among the s bands, which pull its lower mark down to −15.1 eV, and can pull its centre too, which comes out at −4.84 eV, so neither is given as a value.", "The remaining notes are on the crystal's structure and ground state.", "The ground state's moments on plutonium are the spins alone, without the orbital moments that spin–orbit coupling brings. The real moments on plutonium, and their order, may be quite different, or they may vanish.", "The magnetic order is undecided, since the lowest states are too close to rank with confidence.", "The gap depends on the order: in r²SCAN+U and on the same k-points, another state, with opposed spins and no net moment, has a gap that is 0.08 eV wider.", "The electrons with a U may settle in several states, and this is the lowest that a search found in this cell."]}, "run_times": {"this_property": ["r²SCAN+U single point with density of states (12 atoms, 48 k-points, 432-point k-mesh for the density of states, spin-polarised): 3.2 min on 16 vCPUs (Intel Xeon)."]}}